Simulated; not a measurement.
{"formula": "NiPd5", "space_group": "P4/mmm", "property": "surface energy and work function", "of": {"face": "(1 0 0)", "termination": "half a plane of Pd, with NiPd2 at 1.37 Å beneath it as cut"}, "method": {"name": "r²SCAN on a slab", "program": "dft", "known_error": "In our r²SCAN tests on four faces of Fe and Ni, work functions were 0.25 to 1.0 eV too low, and Fe's mean surface energy matched measurement; other magnets' are untested."}, "notes": ["The slab was started in the crystal's magnetic order, and no other was tried at the face.", "The surface stress is rough: in our test on one face of a metal, it went from 0.8 to 1.9 N/m with the mesh and the thickness.", "The moments are sizes, for each element's outermost atoms, however deep those lie. Each is within a sphere whose radius is about 0.4 of its atom's shortest bond, so a change in that bond at the face changes the value by that alone.", "The cut leaves half of one plane on each side, and a face that ends in a whole plane can have very different values.", "The cut breaks 41.7 Pd–Pd (2.75 to 2.79 Å), 12.8 Ni–Pd (2.57 Å) and 3.2 Ni–Ni (2.75 Å) bonds per nm², for the two new faces together.", "The slab is bare and stoichiometric. A learned potential (PET-OMat) chose its cut and starting positions, from which r²SCAN relaxed it. A reconstruction may have been missed, and no other thickness was tried.", "The remaining notes are on the crystal's structure and ground state.", "r²SCAN can give a metal moments that are too large, or that the real one lacks, and can choose the wrong order."], "values": {"surface_energy_J_per_m2": 1.81, "work_function_eV": 4.7, "tensile_surface_stress_averaged_over_directions_N_per_m": 1.0, "outer_atoms_move_out_from_slab_middle_A": {"Pd": {"least": -0.22, "greatest": -0.11}}, "moment_within_spheres_of_topmost_atoms_μB": {"Pd": 0.35, "Ni": 1.17}, "their_moment_within_spheres_in_the_crystal_μB": {"Pd": 0.37, "Ni": 1.11}}, "structure": {"cell": {"a": 2.748, "c": 11.352}, "sites": [["Ni", "1a", 0, 0, 0], ["Pd", "1d", 0.5, 0.5, 0.5], ["Pd", "2g", 0, 0, 0.3253], ["Pd", "2h", 0.5, 0.5, 0.1484]], "relaxed_in": "r²SCAN", "starting_structure": "a calculated one from the Alexandria database", "slab": {"atoms": 48, "thickness_A": 11.0, "surface_cell": {"a": 2.75, "b": 22.7, "gamma": 90.0}}}, "ground_state": {"method": "r²SCAN", "program": "dft", "energy_above_hull_meV_per_atom": 2, "magnetic_order": "ferromagnetic"}, "notes_on_the_results": {"notes": ["Another cut of this face gives 1.84 J/m², as the mean of its two sides.", "Another cut of this face gives 1.82 J/m²."]}, "run_times": {"this_property": ["The learned potential PET-OMat, first guess at the structure, which DFT may not use (6 atoms): 15 s on 4 vCPUs (AMD EPYC).", "The learned potential PET-OMat, screening and relaxations of candidate slabs, 3 runs (at most 96 atoms): from 21 s (1 face) to 4.8 min (14 faces) on 16 vCPUs, summing to 6.8 min.", "r²SCAN relaxation in a fixed cell, 6 runs (spin-polarised, cell with vacuum): from 14 s (6 atoms, 196 k-points, 4 steps) to 14 min (48 atoms, 28 k-points, 8 steps) on 16 vCPUs (AMD EPYC), summing to 22 min.", "r²SCAN single point, 8 runs (spin-polarised): from 17 s (6 atoms, 2,400 k-points) to 6.6 min (48 atoms, 60 k-points, cell with vacuum) on 16 vCPUs (AMD EPYC), summing to 18 min.", "r²SCAN single point, 2 runs (6 atoms, 400 k-points, spin-polarised, cell with vacuum): 36 to 38 s each on 4 vCPUs (AMD EPYC).", "Together these used 13 vCPU-hours.", "These runs were for 6 cuts of its faces together."]}}